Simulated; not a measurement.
{"formula": "Ti2Pd2Zn3", "space_group": "C2/m", "property": "relaxed structure and formation energy", "method": {"name": "r²SCAN", "program": "dft", "known_error": "On alloys and other crystals with few anions or none in our tests, it missed measured formation enthalpies by 0.05 eV per atom and volumes by 1.5% on average. Its competing phases and elements may have used any of our builds. Put on one zero, their energies agreed within 0.13 meV per atom in nine of ten, but about one magnetic run in fifty ended in another state."}, "notes": ["A learned potential took the relaxation's first steps, and DFT finished it. No distortion of lower symmetry was looked for, except any that an order of spins or orbitals brings, so the crystal may be unstable against one.", "The hull is built from a list of measured and predicted phases of these elements, in the same method. Most of those were relaxed by a learned potential and then loosely by DFT, which in a few left the potential's cell as it was.", "In our tests the cohesive energies of 22 transition metals missed by 0.4 eV per atom on average, and a compound carries its elements' errors in proportion.", "The states at the Fermi level are averaged over about 0.1 eV.", "A label such as Zn1 counts that element's sites, in the structure's order.", "The formation energy is relative to ω-Ti (lower in r²SCAN than its usual form), fcc Pd (ferromagnetic in r²SCAN, unlike the real metal; the moments lower that metal by about 10 meV per Pd atom) and hcp Zn.", "Our list of phases has no other structure of this formula, so none was compared."], "values": {"formation_energy_eV_per_atom": -0.413, "energy_above_hull_meV_per_atom": 74, "cohesive_energy_eV_per_atom": 3.55, "band_gap_eV": 0.0, "states_at_fermi_level_per_eV_per_atom": 0.35, "unenhanced_sommerfeld_coefficient_mJ_per_K2_per_mol_of_atoms": 0.81, "density_g_per_cm3": 7.87, "volume_Å3_per_atom": 15.22, "magnetic_order": "none", "dimensions_of_bonding": 3, "is_polar": false, "nearest_neighbours_Å": {"Zn–Zn": 2.41, "Ti–Pd": 2.57}, "neighbours": {"Ti": "4 Pd (1 at 2.57, 2 at 2.59 and 1 at 2.69 Å), 7 Zn at 2.81 to 2.95 Å and 3 Ti (2 at 3.35 and 1 at 3.45 Å)", "Pd": "4 Ti (1 at 2.57, 2 at 2.59 and 1 at 2.69 Å) and 7 Zn at 2.60 to 3.01 Å", "Zn1": "2 Zn at 2.41 Å (180° apart), 6 Ti (4 at 2.81 and 2 at 2.82 Å) and 6 Pd (4 at 2.98 and 2 at 3.01 Å)", "Zn2": "3 Zn (1 at 2.41 and 2 at 2.56 Å), 4 Pd (1 at 2.60, 1 at 2.74 and 2 at 2.76 Å) and 4 Ti (2 at 2.89, 1 at 2.90 and 1 at 2.95 Å)"}, "shortest_distances_of_other_pairs_Å": {"Pd–Pd": 3.35}, "lowest_mixture_of_other_formulas": [{"formula": "TiPd2Zn", "space_group": "I4/mmm", "share_of_atoms": 0.571, "formation_energy_eV_per_atom": -0.634, "structure_is_from": "Alexandria"}, {"formula": "TiZn2", "space_group": "P6_3/mmc", "share_of_atoms": 0.429, "formation_energy_eV_per_atom": -0.29, "structure_is_from": "the Materials Project"}], "energy_above_that_mixture_meV_per_atom": 74}, "structure": {"cell": {"a": 7.883, "b": 4.43, "c": 7.213, "beta": 122.24}, "sites": [["Ti", "4i", 0.2433, 0, 0.8216], ["Pd", "4i", 0.4509, 0, 0.2435], ["Zn", "2a", 0, 0, 0], ["Zn", "4i", 0.1976, 0, 0.3949]], "relaxed_in": "r²SCAN", "before_relaxation": {"source": "a calculated one from the Alexandria database", "space_group": "C2/m", "cell": {"a": 7.915, "b": 4.482, "c": 7.273, "beta": 122.1}, "sites": [["Ti", "4i", 0.245, 0, 0.8229], ["Pd", "4i", 0.4489, 0, 0.2436], ["Zn", "2a", 0, 0, 0], ["Zn", "4i", 0.1942, 0, 0.396]]}}, "notes_on_the_results": {"notes": ["No lower state came from starting with parallel or opposed spins."]}, "run_times": {"relaxation_and_ground_state": ["The learned potential PET-MAD, first guess at the structure, which DFT may not use (7 atoms): 18 s on 4 vCPUs (AMD EPYC).", "r²SCAN single point, 7 runs (7 atoms): from 10 s (320 k-points, light settings) to 26 s (320 k-points, spin-polarised, light settings) on 4 vCPUs (AMD EPYC), summing to 1.9 min.", "r²SCAN single point, 5 runs: from 10 s (7 atoms, 847 k-points) to 15 s (14 atoms, 192 k-points, spin-polarised, light settings) on 16 vCPUs (AMD EPYC), summing to 69 s.", "r²SCAN relaxation (7 atoms, 375 k-points, 6 steps): 11 s on 16 vCPUs (AMD EPYC).", "r²SCAN single point with band energies (7 atoms, 450 k-points, bands at 578 k-points): 8 s on 16 vCPUs (AMD EPYC).", "Together these used 32 vCPU-minutes."]}}